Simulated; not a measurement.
{"step": "HCOOH* → COOH* + H*", "covered_by": "CO*, 10 in the cell, or 9.9 a nm²", "face": "Rh(111)", "about": "Part of a network of reactions for the thermal atomic layer deposition of Rh on itself. The slab was cut from the crystal at rev-vdW-DF2's lattice (a = 3.811 Å), and is 6.6 Å thick, with its lowest 50% of atoms held. In rev-vdW-DF2's tests of this slab with Cl, CO and an adatom, a finer k-mesh than the energies' moved an energy of adsorption by up to 0.01 eV (0.6%), a wider cell (where the site was the same) by 0.04 eV (2.1%), and more held layers by 0.06 eV (3.0%), where the percentages are of those energies' mean size. The clean slab has no moment in rev-vdW-DF2, but r²SCAN+rVV10 has a magnetic state that is 3 meV an atom lower, which isn't used.", "method": "Plane-wave PAW DFT in our DFT code. rev-vdW-DF2 made the structures and vibrations, from starts that learned potentials proposed, and r²SCAN+rVV10, optB88-vdW and RPBE are single points on those structures. optB88-vdW is close kin to rev-vdW-DF2, so their agreement shows little. RPBE has no dispersion, so it binds large fragments too weakly, to the slab and to each other. A star marks what is adsorbed. Energies are electronic, with no zero-point energy unless they say so. PET-MAD ran with D3 dispersion. The slab is Rh64, with its lowest 32 atoms held, in a cell of 1.01 nm² by 25 Å, with a dipole correction. Its k-mesh is 2×2 shifted for structures and 3×3 shifted for energies, which are extrapolated from a Gaussian smearing of 0.2 eV. Each energy had a search for lower electronic states. rev-vdW-DF2's also tested for a magnet, and the other methods have spin only where it found one. In a bond or a structure the slab's atoms are marked (s) and the layer's (l), and z is from the slab's highest atom under the layer alone. Atoms count as bonded within 1.22 times the sum of their covalent radii plus 0.1 Å, and hollows of different stacking aren't told apart. Wavenumbers are with the slab held still, so by the reduced mass the stretch of a bond to one of its atoms is too low, by up to about half where that atom is much the lighter. The layer is held still too, so the stretch of a heavy atom's bond to one of its light atoms can be several times too low. The layer's copies are spectators, and whatever the equation names is added to them. Every structure has that same count, which stay whole on the slab but are arranged anew, and its energy is taken against the layer alone, as its own search arranged it, which needn't be the lowest way. What is added can squeeze the spectators into the rest of a small cell, which can cost more than on a wide face at this coverage. Only a metal atom that is added, bare or in a complex, may bond to spectators, and not if one of its ligands is their like. Any other bond to one counts as another species, and so as another step. Whether such a layer would form, or last at a process's temperature, isn't tested here. Each reactant and product is at its lowest found, in a cell of its own with the whole layer.", "the_layer_alone_in_rev-vdW-DF2": {"copies_by_their_bonds": {"C to 3 Rh": 6, "C to 2 Rh": 2, "C to 1 Rh": 2}}, "search": "The learned potential PET-MAD began 18 scans and 40 guesses with the bonds half made, tried tops in 96 further arrangements of the spectators, and refined the lowest. DFT tried 3 of its lowest paths, and a lower one may exist. Moves between sites, of the spectators too, are taken to be faster than the step.", "known_errors": ["Against 15 barriers of small molecules on Ru, Rh, Ir and NiAl, derived from measurements (three are those of functionals that match molecular beams, one of them RPBE), the mean absolute error was 0.41 eV (46% of the mean size) in rev-vdW-DF2, 0.50 (55%) in r²SCAN+rVV10, 0.35 (39%) in optB88-vdW and 0.16 (18%) in RPBE. On average rev-vdW-DF2 put the 7 from the gas 0.56 eV (77%) too low, the 5 splittings on the surface 0.29 eV (31%) too low and the 3 recombinations 0.28 eV (22%) too high. In rev-vdW-DF2, 29 differences between them of over 0.2 eV (0.87 on average) were 58% off, and 86% had the right sign. So rev-vdW-DF2 missed our pass mark (0.2 eV and 25%, with differences under 50% off and 85% right in sign). RPBE met it. Trends between faces are barely tested. No measured case had a halogen, a precursor or a large ligand, or was on Mo or a silicide.", "That check is of clean faces. Among spectators only two values were checked, water's binding among O on Ru and CO's barrier to burning among O on Rh (with 0.44 of a layer, against the measured 0.5), and the mean absolute error was 0.18 eV (20% of the mean size) in rev-vdW-DF2, 0.33 (37%) in r²SCAN+rVV10, 0.18 (21%) in optB88-vdW and 0.27 (30%) in RPBE. These are too few for a pass.", "A lower arrangement may exist. A fragment that is no step's reactant has seldom had such a start.", "Of 161 random states and tops on covered faces, a search twice as long from another seed found one lower by over 0.1 eV for 29 (18%), by 1.12 eV at most, and only a higher one for 25. It found one for 1 of the 2 that had none.", "In 14 random cases with no spin in the narrower cells, VASP's r²SCAN+rVV10 gave the saddles' heights over their two ends within 0.008 eV of this program's on average (1.0% of their mean size), and 0.04 eV at worst."], "outcome": "The top is a saddle that was converged on DFT's forces, with a negative curvature along its mode. DFT relaxations from its two sides gave the structures before and after it. Those could stop at 0.05 eV/Å, so either may be a shelf and no true minimum.", "top_above_the_reactants_eV": {"covered": {"rev-vdW-DF2": 1.23, "r²SCAN+rVV10": 1.2, "optB88-vdW": 1.3, "RPBE": 1.42, "range": "0.22 eV, 17% of their mean size (0.10 eV without RPBE)"}}, "top_above_the_free_molecule_eV": {"covered": {"rev-vdW-DF2": 0.34, "r²SCAN+rVV10": 0.02, "optB88-vdW": 0.33, "RPBE": 1.66, "range": "1.64 eV, 279% of their mean size (0.32 eV without RPBE)", "signs": "too near zero to tell"}, "clean": {"rev-vdW-DF2": -0.28, "r²SCAN+rVV10": -0.53, "optB88-vdW": -0.28, "RPBE": 0.53}}, "top_above_the_products_eV": {"covered": {"rev-vdW-DF2": 0.81, "r²SCAN+rVV10": 0.93, "optB88-vdW": 0.83, "RPBE": 0.73, "range": "0.20 eV, 24% of their mean size (0.12 eV without RPBE)"}, "clean": {"rev-vdW-DF2": 1.05, "r²SCAN+rVV10": 1.15, "optB88-vdW": 1.0, "RPBE": 1.03}}, "reaction_energy_eV": {"covered": {"rev-vdW-DF2": 0.41, "r²SCAN+rVV10": 0.26, "optB88-vdW": 0.47, "RPBE": 0.69, "range": "0.43 eV, 94% of their mean size (0.21 eV without RPBE)", "signs": "agree"}}, "rise_of_the_top_from_the_clean_face_eV": {"rev-vdW-DF2": 0.63, "r²SCAN+rVV10": 0.55, "optB88-vdW": 0.61, "RPBE": 1.12, "range": "0.57 eV, 78% of their mean size (0.08 eV without RPBE)", "signs": "agree"}, "rates": {"about": "By transition-state theory, at kT/h over the highest in free energy of the top and the two sides, with no tunnelling, diffusion or count of equivalent paths. Where two fragments meet, a constant is per site, and is to be multiplied by both coverages. The adsorbate's atoms vibrate harmonically on a rigid slab, with imaginary modes and those under 50 cm⁻¹ raised to that, which understates the entropy of what is loosely bound. They leave out the layer's own vibrations and the entropy of its arrangements.", "°C": [200, 300, 400], "forward": {"rev-vdW-DF2_zero_point_change_to_the_top_eV": -0.15, "rev-vdW-DF2_prefactor_over_the_top_at_300_°C_per_s": "7.9e+11", "log10_rate_constant_per_s": {"rev-vdW-DF2": [0.4, 2.4, 3.9], "r²SCAN+rVV10": [0.8, 2.7, 4.1], "optB88-vdW": [-0.4, 1.8, 3.3], "RPBE": [-1.7, 0.7, 2.4], "range": [2.5, 2.0, 1.7], "range_without_RPBE": [1.2, 0.9, 0.8]}}, "backward": {"rev-vdW-DF2_zero_point_change_to_the_top_eV": 0.01, "rev-vdW-DF2_prefactor_over_the_top_at_300_°C_per_s": "8.7e+12", "log10_rate_constant_per_s": {"rev-vdW-DF2": [4.1, 5.7, 6.8], "r²SCAN+rVV10": [2.8, 4.6, 5.9], "optB88-vdW": [3.9, 5.5, 6.6], "RPBE": [5.0, 6.4, 7.4], "range": [2.2, 1.8, 1.5], "range_without_RPBE": [1.3, 1.1, 0.9]}}, "from_the_gas": {"about": "Of an ideal gas that is trapped at every collision, and then either leaves or takes this step, on 15 sites a nm². It assumes a free way to where the path begins, which may be a ready hole in the layer, so the real chance may be orders of magnitude lower.", "collisions_per_site_and_s_at_10_Pa": [12000.0, 11000.0, 10000.0], "log10_chance_per_collision_if_the_way_in_is_free": {"rev-vdW-DF2": [-7.8, -7.2, -6.8], "r²SCAN+rVV10": [-4.4, -4.4, -4.4], "optB88-vdW": [-7.7, -7.1, -6.7], "RPBE": [-21.8, -18.8, -16.6], "range": [17.4, 14.4, 12.2], "range_without_RPBE": [3.4, 2.8, 2.4]}}}, "in_rev-vdW-DF2": {"apart": {"HCOOH*": "O to 1 Rh", "H*": "H to 3 Rh", "COOH*": "O to 1 Rh; C to 2 Rh"}, "along_the_path": {"before": {"eV_against_the_top_on_the_structures_mesh": -1.18, "parting_C2–H3_Å": 1.1, "bonded": "O to 1 Rh"}, "top": {"eV_against_the_top_on_the_structures_mesh": 0.0, "parting_C2–H3_Å": 1.27, "bonded": "O to 1 Rh; C to 1 Rh; H to 2 Rh"}, "after": {"eV_against_the_top_on_the_structures_mesh": -0.61, "parting_C2–H3_Å": 2.19, "bonded": "O to 1 Rh; C to 1 Rh; H to 3 Rh"}}, "at_the_top": {"bonds_to_the_slab_Å": {"O1–Rh(s)": [2.15], "C2–Rh(s)": [2.24], "H3–Rh(s)": [1.86, 1.94]}, "own_bonds_Å": {"O1–C2": 1.25, "C2–H3": 1.27, "C2–O4": 1.32, "O4–H5": 0.98}, "bader_charge_e": -0.05, "bader_charges_e": {"O1": -1.04, "C2": 1.39, "H3": 0.04, "O4": -1.05, "H5": 0.6}, "work_function_eV": {"the_layer_alone": 7.07, "with_it": 6.33}, "wavenumbers_cm-1": "208i 141 148 210 274 287 573 601 691 1064 1133 1285 1326 1485 3536", "to_the_nearest_spectators_Å": ["C2–C(l) 2.71", "C2–C(l) 3.12", "O4–O(l) 3.13"], "structure_Å": "O1 0.00 0.00 1.91; C2 0.24 -1.23 1.99; H3 -0.30 -2.10 1.23; O4 0.42 -1.85 3.14; H5 0.46 -1.19 3.87; Rh(s) -0.08 0.44 -0.19; Rh(s) 1.26 -1.83 0.09; Rh(s) -1.47 -1.88 -0.19; C(l) 2.86 -0.99 1.35; C(l) -2.80 -1.06 1.29; O(l) 2.57 -4.12 2.92"}}, "notes": ["On the clean face, the saddle's mode hardly changes the reacting C–H distance, so it's mainly another motion, such as a turn, a slide or an approach to the slab.", "In RPBE the reactant lies above the free molecule at this structure, so barriers and rates from that state mean little there."], "run_times": ["a search for a fragment's layers with the learned potential PET-MAD (104 atoms): 1,546 s on 16 vCPUs (AMD EPYC).", "anneals by molecular dynamics, and relaxations with a learned potential, and not DFT (84 atoms): 80 s on one shared H100.", "relaxations with a learned potential, and not DFT (84 atoms): 2 s on one shared H100.", "rev-vdW-DF2 relaxation of a slab in our DFT code, 4 runs (84 atoms): 51 to 101 s each on 16 vCPUs (AMD EPYC).", "rev-vdW-DF2 single point on a slab in our DFT code, with a search for lower electronic states, 3 runs (84 to 89 atoms): 80 to 807 s each on 16 vCPUs (AMD EPYC, Intel Xeon).", "a search for a fragment's poses with the learned potential PET-MAD (69 atoms): 564 s on 16 vCPUs (AMD EPYC).", "a search for a step's saddles with the learned potential PET-MAD, 2 runs (69 to 89 atoms): 1,164 to 2,588 s each on 16 vCPUs (AMD EPYC, Intel Xeon).", "a search for a fragment's poses among spectators with the learned potential PET-MAD (89 atoms): 577 s on 16 vCPUs (Intel Xeon).", "rev-vdW-DF2 search for a saddle and its ends in our DFT code, with the learned potential PET-MAD choosing the steps (89 atoms): 635 s on 16 vCPUs (AMD EPYC).", "r²SCAN+rVV10 single point on a slab in our DFT code, with a search for lower electronic states, 2 runs (84 to 89 atoms): 171 to 712 s each on 16 vCPUs (AMD EPYC, Intel Xeon).", "optB88-vdW single point on a slab in our DFT code, with a search for lower electronic states, 2 runs (84 to 89 atoms): 48 to 53 s each on 16 vCPUs (AMD EPYC).", "RPBE single point on a slab in our DFT code, with a search for lower electronic states, 2 runs (84 to 89 atoms): 43 to 97 s each on 16 vCPUs (AMD EPYC, Intel Xeon).", "rev-vdW-DF2 force constants of an adsorbate by finite differences in our DFT code (89 atoms): 386 s on 16 vCPUs (AMD EPYC)."]}